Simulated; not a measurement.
{"series": "XPS lines: F in place of O at the interface, for monoclinic HfO₂ between electrodes, by the electrode", "what_changes": "the electrode. The atom with the hole differs too, as each member says", "about": "These values are gathered from the members' own records, and the series may have further members that aren't given here. A pair of members is compared in the methods that have both. The methods disagree on it if two put it in opposite orders, each by more than any stated margin, and it's otherwise too close to tell if one is within that margin. Signs are counted likewise. A percentage is null where the mean size is within the margin. Agreement between methods doesn't show that they're right.", "quantities": [{"quantity": "the added atom's F 1s binding energy from the Fermi level, in eV", "methods_and_checks": ["XPS binding energies by ΔSCF in VASP 6.6.1, with plane waves to 420 eV and PAW potentials, in the meta-GGA r²SCAN, the meta-GGA LAK and the GGA PBEsol, each self-consistent. A binding energy is the total energy with one core electron taken from one atom, less the ground state's, with the atoms held. The valence electrons relax about the hole. The hole is spherical and has no spin, and the other core electrons are frozen, so there are no multiplets, spin–orbit splittings, satellites or widths. The structures were relaxed beforehand in our DFT code's r²SCAN. The runs have the one k-point (¼, ¼, 0), 0.2 eV of Gaussian smearing and no spin. The electron goes to the Fermi level, so the cell stays neutral. The hole's periodic images are removed by this study's own model of a Gaussian charge between grounded plates, with the oxide's calculated optical permittivity. The metal's electrons screen the hole, partly on its own atom, whose gain is counted in the bands within about 1 eV of the Fermi level. Holes are made only in the metal and within about 5.5 Å of it, since in so small a cell a further one and its images can pull the oxide's conduction band down to the Fermi level. The defect has the lowest form that a search found near its site, from starts that were built by rule or proposed by learned potentials. It's named as it was built, and its bonds show what it became. Only a few of the added and near atoms have a hole. Most near ones were picked for a bond to an added atom or for the largest change of their potential in our DFT code, so they aren't typical. The Fermi level sets its charge. Its own images are removed by that model too, with the static permittivity and a charge that is fitted to the far atoms' levels. Each binding energy is calculated as a difference from the same line in a gas, and put on an absolute scale by the measured F 1s at 694.23 eV in HF (as given in Huang, J. Chem. Theory Comput., 20, 7990, 2024). A shift uses no measured value. Against measurements, this study's HSE06 values (r²SCAN's at metals) were off on average by 0.32 eV (28.4%) in 55 shifts of atoms at interfaces or defects (with the right sign in 50 of the 51 of 0.3 eV or more), 0.33 eV (12.1%) in 16 shifts between layers (with the right sign in 16 of the 16 of 0.3 eV or more) and 0.42 eV (42% of a typical shift of 1 eV) in 38 lines counted from another element's or from a metal's Fermi level. Our marks are 25% with nine right signs in ten for each of the first two groups, and 0.5 eV for the third. By those, the first misses. Without GeO₂'s values, whose miss led us to change Ge's PAW file, the first group was 0.29 eV (26.6%) off, and the first misses. 49 more measured values have no calculated one. A measured peak's assignment to a bonding is itself often inferred, and some were measured on another shell, as Ga's and Ge's 3d. As a test of the frozen core, HSE06's shifts between gas molecules were set against all-electron ΔSCF in PySCF: F 1s was, on average over 9 shifts, 0.05 eV (3%) off, mostly too large. Each value is one atom's, in one small model, and atoms of one bonding differ by a few tenths of an eV in a glass. The core is frozen but for the hole."], "members": [{"member": "Pt(111), on the oxide's (010) face: F in place of O (built at O85), 2.4 Å into the monoclinic HfO₂(010) from the electrode's outer plane at interface 1: F249, added, with bonds to two Hf", "r²SCAN": 684.09, "LAK": 684.26, "PBEsol": 684.07}, {"member": "TiN(001) with 3.7 more O per nm², on the oxide's (010) face: F in place of O (built at O126), 2.0 Å into the monoclinic HfO₂(010) from the electrode's outer plane at interface 1: F297, added, with bonds to two Hf and one Ti", "r²SCAN": 686.28, "LAK": 686.51, "PBEsol": 686.04}, {"member": "TiN(001) with 7.5 more O per nm², on the oxide's (010) face: F in place of O (built at O289), 1.6 Å into the monoclinic HfO₂(010) from the electrode's outer plane at interface 1: F305, added, with bonds to one Hf and one Ti", "r²SCAN": 685.24, "LAK": 685.41, "PBEsol": 685.12}, {"member": "TiN(001), on the oxide's (010) face: F in place of O (built at O126), 2.1 Å into the monoclinic HfO₂(010) from the electrode's outer plane at interface 1: F289, added, with bonds to two Hf and one Ti", "note": "With the defect, O137 lies 1.9 Å from its own site in the clean stack; 16 bonds beyond the defect's own atoms have formed or broken, so the changes include a rearrangement of the stack.", "r²SCAN": 686.33, "LAK": 686.51, "PBEsol": 686.12}, {"member": "Ti₃AlC(001), on the oxide's (001) face: F in place of O (built at O105), 2.7 Å into the monoclinic HfO₂(001) from the electrode's outer plane at interface 1: F277, added, with bonds to two Hf", "note": "With the defect, F277 lies 1.6 Å from the site of O105, on which it was put.", "r²SCAN": 686.06, "LAK": 686.1, "PBEsol": 685.99}], "agreement": {"margin": 0.1, "all methods": {"on_each_member's_sign": {"agree": 5, "disagree": 0}, "on_each_pair's_order": {"agree": 8, "disagree": 0, "too_close_to_tell": 2}}, "LAK against r²SCAN": {"on_each_member's_sign": {"agree": 5, "disagree": 0}, "on_each_pair's_order": {"agree": 9, "disagree": 0, "too_close_to_tell": 1}, "mean_difference": 0.158, "mean_absolute_difference_as_percent_of_the_mean_size": 0.0, "mean_absolute_difference_in_changes_between_members_as_percent_of_their_mean_size": 7.1}, "PBEsol against r²SCAN": {"on_each_member's_sign": {"agree": 5, "disagree": 0}, "on_each_pair's_order": {"agree": 8, "disagree": 0, "too_close_to_tell": 2}, "mean_difference": -0.132, "mean_absolute_difference_as_percent_of_the_mean_size": 0.0, "mean_absolute_difference_in_changes_between_members_as_percent_of_their_mean_size": 10.5}}}, {"quantity": "the change that the defect makes in an atom's Hf 4f binding energy, in eV", "methods_and_checks": ["XPS binding energies by ΔSCF in VASP 6.6.1, with plane waves to 420 eV and PAW potentials, in the meta-GGA r²SCAN, the meta-GGA LAK and the GGA PBEsol, each self-consistent. A binding energy is the total energy with one core electron taken from one atom, less the ground state's, with the atoms held. The valence electrons relax about the hole. The hole is spherical and has no spin, and the other core electrons are frozen, so there are no multiplets, spin–orbit splittings, satellites or widths. The structures were relaxed beforehand in our DFT code's r²SCAN. The runs have the one k-point (¼, ¼, 0), 0.2 eV of Gaussian smearing and no spin. The electron goes to the Fermi level, so the cell stays neutral. The hole's periodic images are removed by this study's own model of a Gaussian charge between grounded plates, with the oxide's calculated optical permittivity. The metal's electrons screen the hole, partly on its own atom, whose gain is counted in the bands within about 1 eV of the Fermi level. Holes are made only in the metal and within about 5.5 Å of it, since in so small a cell a further one and its images can pull the oxide's conduction band down to the Fermi level. The defect has the lowest form that a search found near its site, from starts that were built by rule or proposed by learned potentials. It's named as it was built, and its bonds show what it became. Only a few of the added and near atoms have a hole. Most near ones were picked for a bond to an added atom or for the largest change of their potential in our DFT code, so they aren't typical. The Fermi level sets its charge. Its own images are removed by that model too, with the static permittivity and a charge that is fitted to the far atoms' levels. Each binding energy is calculated as a difference from the same line in a gas. A shift uses no measured value. Against measurements, this study's HSE06 values (r²SCAN's at metals) were off on average by 0.32 eV (28.4%) in 55 shifts of atoms at interfaces or defects (with the right sign in 50 of the 51 of 0.3 eV or more), 0.33 eV (12.1%) in 16 shifts between layers (with the right sign in 16 of the 16 of 0.3 eV or more) and 0.42 eV (42% of a typical shift of 1 eV) in 38 lines counted from another element's or from a metal's Fermi level. Our marks are 25% with nine right signs in ten for each of the first two groups, and 0.5 eV for the third. By those, the first misses. Without GeO₂'s values, whose miss led us to change Ge's PAW file, the first group was 0.29 eV (26.6%) off, and the first misses. 49 more measured values have no calculated one. A measured peak's assignment to a bonding is itself often inferred, and some were measured on another shell, as Ga's and Ge's 3d. As a test of the frozen core, HSE06's shifts between gas molecules were set against all-electron ΔSCF in PySCF: Hf 4f was, on average over 3 shifts, 0.29 eV (21%) too large. Each value is one atom's, in one small model, and atoms of one bonding differ by a few tenths of an eV in a glass. The core is frozen but for the hole."], "members": [{"member": "Pt(111), on the oxide's (010) face: F in place of O (built at O85), 2.4 Å into the monoclinic HfO₂(010) from the electrode's outer plane at interface 1: Hf93, bonded to the added F, with bonds to five O, one F and one Pt", "r²SCAN": 0.37, "LAK": 0.38, "PBEsol": 0.34}, {"member": "TiN(001) with 3.7 more O per nm², on the oxide's (010) face: F in place of O (built at O126), 2.0 Å into the monoclinic HfO₂(010) from the electrode's outer plane at interface 1: Hf131, bonded to the added F, with bonds to five O and one F", "note": "In r²SCAN, LAK and PBEsol the hole on Hf131 with the defect takes much of an electron from the metal, so its line is a well-screened state's, up to about 1 eV under the poorly screened one.", "r²SCAN": 0.16, "LAK": 0.14, "PBEsol": 0.17}, {"member": "TiN(001) with 7.5 more O per nm², on the oxide's (010) face: F in place of O (built at O289), 1.6 Å into the monoclinic HfO₂(010) from the electrode's outer plane at interface 1: Hf132, bonded to the added F, with bonds to five O and one F", "r²SCAN": 0.45, "LAK": 0.45, "PBEsol": 0.43}, {"member": "TiN(001), on the oxide's (010) face: F in place of O (built at O126), 2.1 Å into the monoclinic HfO₂(010) from the electrode's outer plane at interface 1: Hf134, bonded to the added F, with bonds to five O, one F and one N", "note": "With the defect, O137 lies 1.9 Å from its own site in the clean stack; 16 bonds beyond the defect's own atoms have formed or broken, so the changes include a rearrangement of the stack. In r²SCAN, LAK and PBEsol the hole on Hf134 with the defect takes much of an electron from the metal, so its line is a well-screened state's, up to about 1 eV under the poorly screened one. In r²SCAN, LAK and PBEsol the hole on Hf134 in the clean stack takes much of an electron from the metal, so its line is a well-screened state's, up to about 1 eV under the poorly screened one.", "r²SCAN": 0.41, "LAK": 0.39, "PBEsol": 0.43}, {"member": "Ti₃AlC(001), on the oxide's (001) face: F in place of O (built at O105), 2.7 Å into the monoclinic HfO₂(001) from the electrode's outer plane at interface 1: Hf109, 3.4 Å from the defect's centre, with bonds to four O, one Al and one Ti", "note": "With the defect, F277 lies 1.6 Å from the site of O105, on which it was put. In r²SCAN, LAK and PBEsol the hole on Hf109 with the defect takes much of an electron from the metal, so its line is a well-screened state's, up to about 1 eV under the poorly screened one. In r²SCAN, LAK and PBEsol the hole on Hf109 in the clean stack takes much of an electron from the metal, so its line is a well-screened state's, up to about 1 eV under the poorly screened one.", "r²SCAN": -0.37, "LAK": -0.38, "PBEsol": -0.29}], "agreement": {"margin": 0.1, "all methods": {"on_each_member's_sign": {"agree": 5, "disagree": 0}, "on_each_pair's_order": {"agree": 7, "disagree": 0, "too_close_to_tell": 3}}, "LAK against r²SCAN": {"on_each_member's_sign": {"agree": 5, "disagree": 0}, "on_each_pair's_order": {"agree": 7, "disagree": 0, "too_close_to_tell": 3}, "mean_difference": -0.008, "mean_absolute_difference_as_percent_of_the_mean_size": 3.4, "mean_absolute_difference_in_changes_between_members_as_percent_of_their_mean_size": 4.2}, "PBEsol against r²SCAN": {"on_each_member's_sign": {"agree": 5, "disagree": 0}, "on_each_pair's_order": {"agree": 7, "disagree": 0, "too_close_to_tell": 3}, "mean_difference": 0.012, "mean_absolute_difference_as_percent_of_the_mean_size": 9.1, "mean_absolute_difference_in_changes_between_members_as_percent_of_their_mean_size": 13.8}}}, {"quantity": "the change that the defect makes in an atom's O 1s binding energy, in eV", "methods_and_checks": ["XPS binding energies by ΔSCF in VASP 6.6.1, with plane waves to 420 eV and PAW potentials, in the meta-GGA r²SCAN, the meta-GGA LAK and the GGA PBEsol, each self-consistent. A binding energy is the total energy with one core electron taken from one atom, less the ground state's, with the atoms held. The valence electrons relax about the hole. The hole is spherical and has no spin, and the other core electrons are frozen, so there are no multiplets, spin–orbit splittings, satellites or widths. The structures were relaxed beforehand in our DFT code's r²SCAN. The runs have the one k-point (¼, ¼, 0), 0.2 eV of Gaussian smearing and no spin. The electron goes to the Fermi level, so the cell stays neutral. The hole's periodic images are removed by this study's own model of a Gaussian charge between grounded plates, with the oxide's calculated optical permittivity. The metal's electrons screen the hole, partly on its own atom, whose gain is counted in the bands within about 1 eV of the Fermi level. Holes are made only in the metal and within about 5.5 Å of it, since in so small a cell a further one and its images can pull the oxide's conduction band down to the Fermi level. The defect has the lowest form that a search found near its site, from starts that were built by rule or proposed by learned potentials. It's named as it was built, and its bonds show what it became. Only a few of the added and near atoms have a hole. Most near ones were picked for a bond to an added atom or for the largest change of their potential in our DFT code, so they aren't typical. The Fermi level sets its charge. Its own images are removed by that model too, with the static permittivity and a charge that is fitted to the far atoms' levels. Each binding energy is calculated as a difference from the same line in a gas, and put on an absolute scale by the measured O 1s at 539.9 eV in H₂O (as given in Huang, J. Chem. Theory Comput., 20, 7990, 2024). A shift uses no measured value. Against measurements, this study's HSE06 values (r²SCAN's at metals) were off on average by 0.32 eV (28.4%) in 55 shifts of atoms at interfaces or defects (with the right sign in 50 of the 51 of 0.3 eV or more), 0.33 eV (12.1%) in 16 shifts between layers (with the right sign in 16 of the 16 of 0.3 eV or more) and 0.42 eV (42% of a typical shift of 1 eV) in 38 lines counted from another element's or from a metal's Fermi level. Our marks are 25% with nine right signs in ten for each of the first two groups, and 0.5 eV for the third. By those, the first misses. Without GeO₂'s values, whose miss led us to change Ge's PAW file, the first group was 0.29 eV (26.6%) off, and the first misses. 49 more measured values have no calculated one. A measured peak's assignment to a bonding is itself often inferred, and some were measured on another shell, as Ga's and Ge's 3d. Of the shifts in the first two groups, O's 12 were 0.50 eV (32.1%) off. As a test of the frozen core, HSE06's shifts between gas molecules were set against all-electron ΔSCF in PySCF: O 1s was, on average over 15 shifts, 0.02 eV (1%) off. Each value is one atom's, in one small model, and atoms of one bonding differ by a few tenths of an eV in a glass. The core is frozen but for the hole."], "members": [{"member": "Pt(111), on the oxide's (010) face: F in place of O (built at O85), 2.4 Å into the monoclinic HfO₂(010) from the electrode's outer plane at interface 1: O101, 3.6 Å from the defect's centre, with bonds to four Hf", "r²SCAN": 0.18, "LAK": 0.18, "PBEsol": 0.16}, {"member": "TiN(001) with 3.7 more O per nm², on the oxide's (010) face: F in place of O (built at O126), 2.0 Å into the monoclinic HfO₂(010) from the electrode's outer plane at interface 1: O138, 2.8 Å from the defect's centre, with bonds to three Hf", "r²SCAN": 0.2, "LAK": 0.2, "PBEsol": 0.17}, {"member": "TiN(001) with 7.5 more O per nm², on the oxide's (010) face: F in place of O (built at O289), 1.6 Å into the monoclinic HfO₂(010) from the electrode's outer plane at interface 1: O140, 2.5 Å from the defect's centre, with bonds to three Hf", "r²SCAN": 0.22, "LAK": 0.24, "PBEsol": 0.19}, {"member": "TiN(001), on the oxide's (010) face: F in place of O (built at O126), 2.1 Å into the monoclinic HfO₂(010) from the electrode's outer plane at interface 1: O137, 2.6 Å from the defect's centre, with bonds to three Hf", "note": "With the defect, O137 lies 1.9 Å from its own site in the clean stack; 16 bonds beyond the defect's own atoms have formed or broken, so the changes include a rearrangement of the stack.", "r²SCAN": 1.22, "PBEsol": 1.18}, {"member": "Ti₃AlC(001), on the oxide's (001) face: F in place of O (built at O105), 2.7 Å into the monoclinic HfO₂(001) from the electrode's outer plane at interface 1: O135, 2.5 Å from the defect's centre, with bonds to three Hf", "note": "With the defect, F277 lies 1.6 Å from the site of O105, on which it was put.", "r²SCAN": -0.35, "LAK": -0.36, "PBEsol": -0.29}], "agreement": {"margin": 0.1, "all methods": {"on_each_member's_sign": {"agree": 5, "disagree": 0}, "on_each_pair's_order": {"agree": 7, "disagree": 0, "too_close_to_tell": 3}}, "PBEsol against r²SCAN": {"on_each_member's_sign": {"agree": 5, "disagree": 0}, "on_each_pair's_order": {"agree": 7, "disagree": 0, "too_close_to_tell": 3}, "mean_difference": -0.012, "mean_absolute_difference_as_percent_of_the_mean_size": 8.3, "mean_absolute_difference_in_changes_between_members_as_percent_of_their_mean_size": 6.6}, "LAK against r²SCAN": {"on_each_member's_sign": {"agree": 4, "disagree": 0}, "on_each_pair's_order": {"agree": 3, "disagree": 0, "too_close_to_tell": 3}, "mean_difference": 0.0025, "mean_absolute_difference_as_percent_of_the_mean_size": 3.2, "mean_absolute_difference_in_changes_between_members_as_percent_of_their_mean_size": 5.2}}}, {"quantity": "the change that the defect makes in an atom's Ti 2p binding energy, in eV", "methods_and_checks": ["XPS binding energies by ΔSCF in VASP 6.6.1, with plane waves to 420 eV and PAW potentials, in the meta-GGA r²SCAN, the meta-GGA LAK and the GGA PBEsol, each self-consistent. A binding energy is the total energy with one core electron taken from one atom, less the ground state's, with the atoms held. The valence electrons relax about the hole. The hole is spherical and has no spin, and the other core electrons are frozen, so there are no multiplets, spin–orbit splittings, satellites or widths. The structures were relaxed beforehand in our DFT code's r²SCAN. The runs have the one k-point (¼, ¼, 0), 0.2 eV of Gaussian smearing and no spin. The electron goes to the Fermi level, so the cell stays neutral. The hole's periodic images are removed by this study's own model of a Gaussian charge between grounded plates, with the oxide's calculated optical permittivity. The metal's electrons screen the hole, partly on its own atom, whose gain is counted in the bands within about 1 eV of the Fermi level. Holes are made only in the metal and within about 5.5 Å of it, since in so small a cell a further one and its images can pull the oxide's conduction band down to the Fermi level. The defect has the lowest form that a search found near its site, from starts that were built by rule or proposed by learned potentials. It's named as it was built, and its bonds show what it became. Only a few of the added and near atoms have a hole. Most near ones were picked for a bond to an added atom or for the largest change of their potential in our DFT code, so they aren't typical. The Fermi level sets its charge. Its own images are removed by that model too, with the static permittivity and a charge that is fitted to the far atoms' levels. Each binding energy is calculated as a difference from the same line in a gas, and put on an absolute scale by the measured Ti 2p₃/₂ at 465.4 eV in TiCl₄ (as given in Kahk, Faraday Discuss., 236, 364, 2022). A shift uses no measured value. Against measurements, this study's HSE06 values (r²SCAN's at metals) were off on average by 0.32 eV (28.4%) in 55 shifts of atoms at interfaces or defects (with the right sign in 50 of the 51 of 0.3 eV or more), 0.33 eV (12.1%) in 16 shifts between layers (with the right sign in 16 of the 16 of 0.3 eV or more) and 0.42 eV (42% of a typical shift of 1 eV) in 38 lines counted from another element's or from a metal's Fermi level. Our marks are 25% with nine right signs in ten for each of the first two groups, and 0.5 eV for the third. By those, the first misses. Without GeO₂'s values, whose miss led us to change Ge's PAW file, the first group was 0.29 eV (26.6%) off, and the first misses. 49 more measured values have no calculated one. A measured peak's assignment to a bonding is itself often inferred, and some were measured on another shell, as Ga's and Ge's 3d. As a test of the frozen core, HSE06's shifts between gas molecules were set against all-electron ΔSCF in PySCF: Ti 2p was, in one shift, 0.29 eV (7%) too large. Each value is one atom's, in one small model, and atoms of one bonding differ by a few tenths of an eV in a glass. The core is frozen but for the hole."], "members": [{"member": "TiN(001) with 3.7 more O per nm², on the oxide's (010) face: F in place of O (built at O126), 2.0 Å into the monoclinic HfO₂(010) from the electrode's outer plane at interface 1: Ti115, bonded to the added F, with bonds to five N and one F", "r²SCAN": -0.41, "LAK": -0.44, "PBEsol": -0.35}, {"member": "TiN(001) with 7.5 more O per nm², on the oxide's (010) face: F in place of O (built at O289), 1.6 Å into the monoclinic HfO₂(010) from the electrode's outer plane at interface 1: Ti115, bonded to the added F, with bonds to five N and one F", "r²SCAN": -0.26, "LAK": -0.27, "PBEsol": -0.21}, {"member": "TiN(001), on the oxide's (010) face: F in place of O (built at O126), 2.1 Å into the monoclinic HfO₂(010) from the electrode's outer plane at interface 1: Ti105, bonded to the added F, with bonds to five N and one F", "note": "With the defect, O137 lies 1.9 Å from its own site in the clean stack; 16 bonds beyond the defect's own atoms have formed or broken, so the changes include a rearrangement of the stack.", "r²SCAN": -0.11, "LAK": -0.12, "PBEsol": -0.09}, {"member": "Ti₃AlC(001), on the oxide's (001) face: F in place of O (built at O105), 2.7 Å into the monoclinic HfO₂(001) from the electrode's outer plane at interface 1: Ti95, 2.9 Å from the defect's centre, with bonds to four Al, one C and one Hf", "note": "With the defect, F277 lies 1.6 Å from the site of O105, on which it was put.", "r²SCAN": -0.29, "LAK": -0.29, "PBEsol": -0.27}], "agreement": {"margin": 0.1, "all methods": {"on_each_member's_sign": {"agree": 3, "disagree": 0, "too_close_to_tell": 1}, "on_each_pair's_order": {"agree": 4, "disagree": 0, "too_close_to_tell": 2}}, "LAK against r²SCAN": {"on_each_member's_sign": {"agree": 4, "disagree": 0}, "on_each_pair's_order": {"agree": 5, "disagree": 0, "too_close_to_tell": 1}, "mean_difference": -0.0125, "mean_absolute_difference_as_percent_of_the_mean_size": 4.7, "mean_absolute_difference_in_changes_between_members_as_percent_of_their_mean_size": 9.7}, "PBEsol against r²SCAN": {"on_each_member's_sign": {"agree": 3, "disagree": 0, "too_close_to_tell": 1}, "on_each_pair's_order": {"agree": 4, "disagree": 0, "too_close_to_tell": 2}, "mean_difference": 0.0375, "mean_absolute_difference_as_percent_of_the_mean_size": 14.0, "mean_absolute_difference_in_changes_between_members_as_percent_of_their_mean_size": 16.1}}}]}